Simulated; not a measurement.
{"formula": "AuIn4", "space_group": "Ccce", "property": "relaxed structure and formation energy", "method": {"name": "r²SCAN", "program": "our DFT code", "known_error": "On alloys and other crystals with few anions or none in our tests, it missed measured formation enthalpies by 0.05 eV per atom and volumes by 1.5% on average. Its competing phases and elements may have used any of our builds. Put on one zero, their energies agreed within 0.13 meV per atom in nine of ten, but about one magnetic run in fifty ended in another state."}, "notes": ["A learned potential took the relaxation's first steps, and DFT finished it. No distortion of lower symmetry was looked for, except any that an order of spins or orbitals brings, so the crystal may be unstable against one.", "The hull is built from a list of measured and predicted phases of these elements, in the same method. Most of those were relaxed by a learned potential and then loosely by DFT, which in a few left the potential's cell as it was.", "In our tests the cohesive energies of 22 transition metals missed by 0.4 eV per atom on average, and a compound carries its elements' errors in proportion.", "The states at the Fermi level are averaged over about 0.1 eV.", "The formation energy is relative to fcc Au and tetragonal In.", "Our list of phases has no other structure of this formula, so none was compared."], "structure": {"origin_choice": 2, "cell": {"a": 6.347, "b": 12.293, "c": 6.37}, "sites": [["Au", "4a", 0, 0.25, 0.25], ["In", "16i", 0.179, 0.1165, 0.5714]], "relaxed_in": "r²SCAN", "before_relaxation": {"source": "a calculated one from the Alexandria database", "space_group": "Ccce", "origin_choice": 2, "cell": {"a": 6.736, "b": 11.922, "c": 6.401}, "sites": [["Au", "4a", 0, 0.25, 0.25], ["In", "16i", 0.1691, 0.1185, 0.5817]]}}, "values": {"formation_energy_eV_per_atom": -0.163, "energy_above_hull_meV_per_atom": 32, "cohesive_energy_eV_per_atom": 2.77, "band_gap_eV": 0.0, "states_at_fermi_level_per_eV_per_atom": 0.4, "unenhanced_sommerfeld_coefficient_mJ_per_K2_per_mol_of_atoms": 0.94, "density_g_per_cm3": 8.77, "volume_Å3_per_atom": 24.85, "magnetic_order": "none", "formation_energy_with_spin_orbit_eV_per_atom": -0.173, "band_gap_with_spin_orbit_eV": 0.0, "states_at_fermi_level_with_spin_orbit_per_eV_per_atom": 0.4, "dimensions_of_bonding": 3, "is_polar": false, "nearest_neighbours_Å": {"Au–In": 2.85}, "neighbours": {"Au": "8 In (4 at 2.85 and 4 at 2.86 Å)", "In": "2 Au at 2.85 and 2.86 Å and 6 In at 3.00 to 3.31 Å"}, "lowest_mixture_of_other_formulas": [{"formula": "AuIn2", "space_group": "Fm-3m", "share_of_atoms": 0.6, "formation_energy_eV_per_atom": -0.312, "structure_is_from": "the Materials Project"}, {"formula": "In", "space_group": "Cmce", "share_of_atoms": 0.4, "formation_energy_eV_per_atom": -0.019, "lies_below_the_elements_reference": true, "structure_is_by_analogy": true}], "energy_above_that_mixture_meV_per_atom": 32}, "notes_on_the_results": {"notes": ["The values with spin–orbit coupling rest on a further run, with no atom moved. All the others leave it out. In our tests on six compounds, our DFT code and VASP differed by 0.01 eV per atom on average in the coupling's effect on the formation energy. The coupling's change in the states at the Fermi level is only rough, above all near a band's edge, since its tetrahedra aren't corrected for the bands' curvature.", "The relaxed crystal is itself among the listed phases, one from Alexandria.", "No moments survive from a start with parallel spins."]}, "run_times": {"relaxation_and_ground_state": ["The learned potential PET-MAD, first guess at the structure, which DFT may not use (10 atoms): 11 s on 4 vCPUs (AMD EPYC).", "Our DFT code, r²SCAN single point, 4 runs (10 atoms): from 10 s (128 k-points, light settings) to 22 s (360 k-points) on 4 vCPUs (AMD EPYC), summing to 64 s.", "Our DFT code, r²SCAN relaxation, 2 runs (10 atoms): 13 s (144 k-points, 6 steps) and 17 s (360 k-points, 5 steps) on 16 vCPUs (AMD EPYC).", "Our DFT code, r²SCAN single point with band energies (10 atoms, 200 k-points, bands at 186 k-points): 15 s on 16 vCPUs (AMD EPYC).", "Our DFT code, r²SCAN single point with density of states (10 atoms, 90 k-points, 720-point k-mesh for the density of states): 18 s on 16 vCPUs (AMD EPYC).", "Our DFT code, r²SCAN+SOC single point with density of states (10 atoms, 90 k-points, 720-point k-mesh for the density of states): 30 s on 16 vCPUs (AMD EPYC).", "Together these used 30 vCPU-minutes."]}}